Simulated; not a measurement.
{"formula": "BaZnAl", "space_group": "Cmcm", "property": "plasma frequency and Fermi velocity", "method": {"name": "r²SCAN+rVV10", "program": "The DFT code and BoltzTraP2 26.3.1", "known_error": "In our tests on 28 metals, its plasma frequencies missed the measured ones by 13% in the median and were mostly too high, most of all in the magnets Fe and FeSn, at 1.7 and 2.6 times the measured."}, "notes": ["BoltzTraP2 interpolated the bands from 1368 irreducible k-points. The sums over the Fermi surface are at 300 K, without spin–orbit coupling. The plasma frequency is Drude's, unscreened. All electrons are taken to have one mean free path λ, which isn't calculated. Correlations that make electrons heavier are left out."], "structure": {"cell": {"a": 4.279, "b": 20.033, "c": 4.297}, "sites": [["Ba", "4c", 0, 0.1043, 0.25], ["Zn", "4c", 0, 0.3232, 0.25], ["Al", "4c", 0, 0.7501, 0.25]], "relaxed_in": "r²SCAN+rVV10", "starting_structure": "a calculated one from the Alexandria database"}, "values": {"plasma_frequency_eV": 3.76, "rms_fermi_velocity_1e5_m_per_s": 5.78, "resistivity_times_mean_free_path_1e-16_ohm_m2": 21.0, "lowest_plasma_frequency_eV": 2.72, "highest_plasma_frequency_eV": 4.23, "resistivity_times_mean_free_path_along_best_axis_1e-16_ohm_m2": 17.7, "resistivity_times_mean_free_path_along_worst_axis_1e-16_ohm_m2": 31.6}, "ground_state": {"method": "r²SCAN+rVV10", "program": "dft", "energy_above_hull_meV_per_atom": 52, "magnetic_order": "none"}, "notes_on_the_results": {"notes": ["The plasma frequency is 4.23 eV along c, 4.15 along a and 2.72 along b, with a root mean square of 3.76. On their own k-mesh, these sums have 0.50 states per eV and atom at the Fermi level.", "The resistivity times λ is 17.7 × 10⁻¹⁶ Ω m² along c, 18.3 along a and 31.6 along b, with a harmonic mean of 21.0."]}, "run_times": {"this_property": ["r²SCAN+rVV10 single point with band energies (6 atoms, 270 k-points, bands at 85 k-points): 11 s on 4 vCPUs (AMD EPYC).", "r²SCAN+rVV10 single point with band energies, 6 runs (6 atoms, 270 k-points): from 7 s (bands at 320 k-points) to 17 s (bands at 1,368 k-points) on 16 vCPUs (AMD EPYC), summing to 59 s.", "BoltzTraP2, band interpolation and Boltzmann transport, 4 runs (6 atoms): from 3 s (5 bands, 85 irreducible k-points) to 10 s (6 bands, 1,368 irreducible k-points) on 4 vCPUs (AMD EPYC), summing to 22 s.", "Together these used 18 vCPU-minutes."]}}